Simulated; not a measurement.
{"material": "amorphous Al₆₈Mg₃₂ oxide", "nominal_atomic_percent": {"Al": 29.06, "Mg": 13.68, "O": 57.26}, "how_its_cells_were_made": "The learned potential PET-MAD-S 1.6 cooled 6 melts of about 102 atoms (starting temperature 3000 to 3300 K) at 65 to 72 K/ps, with its pressure corrected to DFT's, to 45% of their starting temperature, and then to 300 K in a few ps. VASP, in r²SCAN+rVV10 without spin, then relaxed each glass's atoms and volume at 0 K. Springs kept the hot anions from pairing. So fast a quench leaves more disorder than a real glass has, and the composition may really crystallise or unmix.", "cell": "Number 6 of 6. One cell's values scatter about the glass's.", "atoms_in_the_cell": {"Al": 30, "Mg": 14, "O": 59}, "structure": {"method": "A learned potential's quench, last relaxed in r²SCAN+rVV10 by our DFT code.", "cubic_cell_side_angstrom": 10.52, "positions_angstrom": {"Al": [[8.76, 4.49, 6.74], [3.3, 1.25, 9.58], [0.83, 7.27, 8.73], [1.94, 5.65, 3.1], [0.17, 4.98, 0.47], [7.97, 9.28, 9.6], [7.21, 9.88, 6.97], [0.8, 2.6, 8.74], [9.66, 8.42, 6.76], [2.56, 8.81, 3.17], [4.68, 7.32, 2.43], [8.57, 0.48, 1.0], [6.18, 5.53, 7.46], [1.56, 1.25, 4.83], [8.03, 2.7, 2.85], [4.73, 9.32, 8.85], [9.21, 1.48, 6.38], [5.66, 9.04, 4.47], [2.35, 9.41, 6.32], [0.95, 0.19, 2.18], [8.61, 6.26, 9.32], [5.6, 5.69, 10.3], [0.09, 3.38, 4.5], [4.35, 0.65, 6.58], [6.31, 2.61, 6.53], [2.63, 3.14, 1.4], [5.42, 3.27, 1.7], [9.58, 7.29, 3.55], [5.74, 1.35, 3.95], [3.65, 6.58, 8.41]], "Mg": [[7.3, 7.02, 4.98], [1.53, 5.01, 6.56], [10.37, 2.51, 1.5], [8.19, 3.58, 10.09], [10.38, 8.37, 0.61], [3.81, 6.81, 5.34], [3.9, 3.56, 8.57], [7.44, 5.35, 1.9], [8.56, 10.15, 3.9], [2.73, 8.86, 0.13], [3.66, 3.65, 4.37], [7.61, 8.19, 1.79], [0.22, 10.37, 8.68], [5.36, 10.34, 1.4]], "O": [[3.9, 3.88, 2.42], [5.28, 7.28, 4.1], [7.45, 5.59, 6.26], [1.6, 1.13, 9.33], [6.2, 0.88, 6.85], [4.7, 6.37, 7.01], [2.96, 6.95, 2.53], [10.28, 4.47, 5.84], [4.85, 0.05, 4.78], [0.39, 6.28, 3.36], [2.77, 8.4, 4.93], [6.43, 9.46, 8.66], [2.07, 6.62, 7.66], [1.93, 3.68, 7.93], [6.75, 6.19, 9.03], [3.62, 2.72, 0.0], [5.28, 1.57, 2.24], [6.54, 8.62, 5.93], [6.24, 4.13, 0.35], [6.8, 9.37, 3.19], [9.47, 8.65, 2.42], [6.71, 3.82, 2.84], [8.06, 2.87, 6.32], [8.69, 9.31, 7.95], [4.1, 10.33, 10.23], [1.83, 2.91, 4.28], [7.98, 6.64, 3.16], [1.67, 10.4, 3.74], [1.54, 9.15, 1.63], [9.21, 7.86, 5.18], [4.08, 1.64, 8.07], [0.61, 6.46, 10.27], [10.04, 1.67, 7.9], [1.63, 1.72, 1.68], [8.26, 2.23, 1.05], [8.76, 4.6, 8.49], [8.55, 10.49, 5.87], [4.11, 5.29, 9.48], [1.45, 4.5, 1.69], [2.68, 5.31, 4.77], [3.88, 9.51, 7.31], [9.45, 10.28, 10.22], [2.58, 0.66, 6.08], [5.83, 6.69, 1.27], [4.18, 9.05, 2.31], [8.89, 5.22, 0.51], [4.02, 7.87, 9.52], [5.15, 2.6, 5.13], [10.4, 1.71, 5.11], [0.72, 9.21, 6.9], [5.72, 3.84, 7.62], [7.5, 1.38, 3.82], [1.13, 8.79, 9.51], [9.78, 0.67, 2.29], [0.09, 3.36, 10.23], [7.17, 9.96, 0.67], [9.78, 6.99, 7.95], [8.49, 7.75, 10.36], [9.6, 3.44, 3.09]]}}, "density": {"method": "The volume that VASP's r²SCAN+rVV10 gave after the learned potential's quench.", "known_error": "It was 4% from the measured density (root mean square) in 45 oxide glasses and dense films.", "g_per_cm3": 2.99}, "thermal_conductivity": {"method": "Calculated by the harmonic theory of Allen and Feldman, in r²SCAN+rVV10 without spin, by our plane-wave PAW DFT code. That relaxed the cell's atoms again at its volume, to 0.003 eV/Å, and found its force constants by perturbation theory, at 500 eV and Γ. They were interpolated to 4×4×4 wavevectors, with the long-ranged forces of the Born charges. A mode's diffusivity sums its couplings to the others by the heat flux, and we gave that sum's delta function a Gaussian's standard deviation of 1.4 meV, which is four spacings of the lower half of the modes. The modes have Bose–Einstein statistics, and the structure is frozen at every temperature. Anharmonicity, the long free paths of sound waves, any electrons' heat and a film's interfaces are left out.", "known_error": "It usually reads low, and it failed its check on films. For about 55 bulk oxide glasses at room temperature, it gave a median 0.8 of the measured value, and 0.65 to 1.1 for eight in ten. About a quarter of those were measured as diffusivities, which we multiplied by our own heat capacities. For 19 oxide and nitride films the median was 0.8 too, but that range was 0.5 to 1.6, and it predicted the changes between one laboratory's films no better than assuming none. In–Zn and In–Ga–Zn oxides read 0.45 to 0.75, and no oxide of Hf or Zr could be checked. Other temperatures are nearly unchecked, and the cold values can be much lower still, as Si₃N₄'s was at 100 K.", "at_300_k_w_per_m_k": 1.5, "along_x_y_and_z_at_300_k_w_per_m_k": [1.55, 1.51, 1.44], "by_temperature_w_per_m_k": {"100 K": 0.612, "150 K": 0.951, "200 K": 1.2, "250 K": 1.38, "300 K": 1.5, "400 K": 1.66, "500 K": 1.75, "600 K": 1.81}}, "dielectric_response": {"method": "Perturbation theory in r²SCAN+rVV10 by our DFT code, on a shifted 2×2×2 mesh, with the ions' part from the harmonic modes at Γ. One soft mode can dominate that part in a cell.", "known_error": "These weren't themselves checked against measurements. In 356 oxide cells both constants were a median 2% above those of a method in VASP, whose static constant erred by about 25% against measured oxides. That one was 1.6 to 1.8 times too high for five of nine films with much La or Zr, and only 0.4 to 0.6 of the four highest measured constants, those of Nb₂O₅, SrTa₂O₆, LaLuO₃ and a bismuth borate.", "electronic_dielectric_constant": 2.76, "static_dielectric_constant": 8.98, "mean_born_charges_e": {"Al": 2.63, "Mg": 2.0, "O": -1.81}}, "run_times": ["r²SCAN+rVV10 relaxation, perturbation theory with a field and Allen–Feldman sums in our DFT code (103 atoms): 420 s on 16 vCPUs (AMD EPYC)."]}